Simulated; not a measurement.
{"formula": "Cd2SiO4", "space_group": "Fddd", "property": "relaxed structure and ground state", "method": {"name": "PBE0", "program": "dft", "in_general": "The crystal is relaxed with density functional theory in a plane-wave PAW code, using PBE0, a hybrid functional with a quarter of exact exchange, with spin. DFT starts from a learned potential's guess (PET-MAD or PET-OMat) where that lies near the starting structure, and from the starting structure too where the guess goes far. A few collinear magnetic orders are tried wherever a moment survives, and the relaxation keeps the starting symmetry unless such an order lowers it. All this is at 0 K, for perfectly ordered crystals, without zero-point energy, spin–orbit coupling, a Hubbard U or long-range dispersion forces. Here r²SCAN relaxes each crystal first and searches its magnetic orders. PBE0 then relaxes it again on a coarser k-mesh, and its energy is corrected to the usual mesh by the change that r²SCAN shows between the two. In HSE06, where we tested it, that leaves an error of about 2 meV per atom in an insulator, and up to 20 in a metal. Where both functionals give a crystal no moments and a gap of over 0.15 eV, and r²SCAN shows that the coarser mesh displaces its structure, that is corrected in the same way.", "caveats": ["Here k is in the reciprocal axes of the conventional cell. PBE0 is meant for wide gaps. In our tests, those that it put under 5 eV were 0.5 eV too wide on average, though ZnO's and AgCl's were a little too narrow."]}, "structure": {"origin_choice": 2, "cell": {"a": 6.045, "b": 9.873, "c": 11.808}, "sites": [["Cd", "16f", 0.125, 0.4389, 0.125], ["Si", "8a", 0.125, 0.125, 0.125], ["O", "32h", 0.0298, 0.2716, 0.449]], "relaxed_in": "PBE0", "starting_structure": "a calculated one from the Materials Project", "before_relaxation": {"space_group": "Fddd", "origin_choice": 2, "cell": {"a": 6.018, "b": 9.836, "c": 11.923}, "sites": [["Cd", "16f", 0.125, 0.4408, 0.125], ["Si", "8a", 0.125, 0.125, 0.125], ["O", "32h", 0.0307, 0.2712, 0.4487]]}}, "values": {"volume_Å3_per_atom": 12.58, "density_g_per_cm3": 5.97, "formation_energy_eV_per_atom": -1.926, "band_gap_eV": 3.95, "least_direct_gap_eV": 4.05, "magnetic_order": "none"}, "notes_on_the_results": {"notes": ["Relaxed Cd₂SiO₄: space group Fddd, 14 atoms in the primitive cell, 12.58 Å³ per atom, 5.97 g/cm³", "Neighbours: Cd has 6 O (2 at 2.19, 2 at 2.41 and 2 at 2.44 Å) [distorted CdO₆ trigonal prism]. Si has 4 O at 1.64 Å [SiO₄ tetrahedron, angles 103 to 116°]. O has 1 Si at 1.64 Å and 3 Cd (1 at 2.19, 1 at 2.41 and 1 at 2.44 Å). The shortest Cd–Si distance is 3.10 Å and Cd–Cd 3.28 Å.", "Formation energy: −1.926 eV per atom, from hcp Cd (space group P6_3/mmc), Si (space group Fd-3m) and O₂ molecules.", "Magnetism: no moments.", "r²SCAN had relaxed the crystal to 12.51 Å³ per atom.", "Band gap (PBE0): 3.95 eV, indirect, from a point near k = (0, 0, 0.67) to Γ. The least direct gap is 4.05 eV, at Γ. On this structure r²SCAN's gap is 2.19 eV, and its least direct gap is 2.30 eV. Here k is in the reciprocal axes of the conventional cell. PBE0 is meant for wide gaps. In our tests, those that it put under 5 eV were 0.5 eV too wide on average, though ZnO's and AgCl's were a little too narrow."]}, "run_times": {"this_calculation": ["r²SCAN single point, 3 runs (14 atoms): from 7 s (32 k-points) to 15 s (245 k-points) on 4 vCPUs (Intel Xeon), summing to 36 s.", "r²SCAN single point (14 atoms, 245 k-points): 3 s on one H100 GPU.", "r²SCAN relaxation (14 atoms, 63 k-points, 5 steps): 9 s on 4 vCPUs (AMD EPYC 9R45).", "PBE0 relaxation (14 atoms, 32 k-points, 5 steps): 57 s on 16 vCPUs (Intel Xeon).", "r²SCAN single point with band energies (14 atoms, 63 k-points, bands at 89 k-points): 5 s on 16 vCPUs (Intel Xeon).", "r²SCAN single point with band energies (14 atoms, 63 k-points, bands at 12 k-points): 7 s on 4 vCPUs (Intel Xeon).", "PBE0 single point (14 atoms, 63 k-points): 27 s on 16 vCPUs (Intel Xeon).", "Together these used 27 vCPU-minutes and 3 s of an H100."]}}